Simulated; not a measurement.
{"formula": "Rh6BSb2", "space_group": "C2/m", "property": "plasma frequency and Fermi velocity", "method": {"name": "r²SCAN", "program": "The DFT code and BoltzTraP2 26.3.1", "known_error": "In our tests on 28 metals, its plasma frequencies missed the measured ones by 13% in the median and were mostly too high, most of all in the magnets Fe and FeSn, at 1.7 and 2.6 times the measured."}, "notes": ["BoltzTraP2 interpolated the bands from 424 irreducible k-points. The sums over the Fermi surface are at 300 K, without spin–orbit coupling. The plasma frequency is Drude's, unscreened. All electrons are taken to have one mean free path λ, which isn't calculated. Correlations that make electrons heavier are left out."], "structure": {"cell": {"a": 9.858, "b": 5.684, "c": 5.687, "beta": 125.01}, "sites": [["Rh", "4i", 0.2541, 0, 0.1997], ["Rh", "8j", 0.0255, 0.2551, 0.2806], ["B", "2a", 0, 0, 0], ["Sb", "4i", 0.2492, 0, 0.7401]], "relaxed_in": "r²SCAN", "starting_structure": "a calculated one from the Alexandria database"}, "values": {"plasma_frequency_eV": 2.47, "rms_fermi_velocity_1e5_m_per_s": 2.16, "resistivity_times_mean_free_path_1e-16_ohm_m2": 18.6, "lowest_plasma_frequency_eV": 2.36, "highest_plasma_frequency_eV": 2.65, "resistivity_times_mean_free_path_along_best_axis_1e-16_ohm_m2": 16.4, "resistivity_times_mean_free_path_along_worst_axis_1e-16_ohm_m2": 20.4}, "ground_state": {"method": "r²SCAN", "program": "dft", "energy_above_hull_meV_per_atom": 0, "magnetic_order": "none"}, "notes_on_the_results": {"notes": ["The plasma frequency is 2.65 eV along b, 2.39 at 9° from a and 2.36 at 9° from the normal to the ab plane, with a root mean square of 2.47. On their own k-mesh, these sums have 0.73 states per eV and atom at the Fermi level.", "The resistivity times λ is 16.4 × 10⁻¹⁶ Ω m² along b, 19.5 at 11° from a and 20.4 at 11° from the normal to the ab plane, with a harmonic mean of 18.6."]}, "run_times": {"this_property": ["r²SCAN single point with band energies, 3 runs (9 atoms, 7×7×7 k-mesh): from 11 s (bands at 150 k-points) to 18 s (bands at 424 k-points) on 16 vCPUs (AMD EPYC), summing to 46 s.", "BoltzTraP2, band interpolation and Boltzmann transport, 2 runs (9 atoms, 7 bands): 4 s (150 irreducible k-points) and 5 s (424 irreducible k-points) on 4 vCPUs (AMD EPYC).", "Together these used 13 vCPU-minutes."]}}